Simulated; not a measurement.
{"formula": "K2TlCeS4", "space_group": "P2/m", "property": "relaxed structure and formation energy", "method": {"name": "r²SCAN+rVV10", "program": "our DFT code"}, "notes": ["A learned potential took the relaxation's first steps, and DFT finished it. No distortion of lower symmetry was looked for, except any that an order of spins or orbitals brings, so the crystal may be unstable against one.", "The values with spin–orbit coupling rest on a further run, with no atom moved and the spins started along c. All the others leave it out. In our tests on six compounds, our DFT code and VASP differed by 0.01 eV per atom on average in the coupling's effect on the formation energy.", "The hull is built from a list of measured and predicted phases of these elements, in the same method. Most of those were relaxed by a learned potential and then loosely by DFT, which in a few left the potential's cell as it was.", "Without spin–orbit coupling, which lowers free atoms of Tl, Pb, Bi and Po, the cohesive energy is too high.", "The states at the Fermi level are averaged over about 0.1 eV.", "A label such as K1 counts that element's sites, in the structure's order.", "The formation energy is relative to bcc K, hcp Tl, fcc Ce and orthorhombic S₈.", "Our list of phases has no other structure of this formula, so none was compared.", "r²SCAN leaves the 4f electron of trivalent Ce at the Fermi level, which can make an insulator a metal. A partly filled 4f shell has several states in r²SCAN, and a calculation can end in one that is up to 0.1 eV per atom above the lowest.", "r²SCAN+rVV10 can give a metal moments that are too large, or that the real one lacks, and can choose the wrong order.", "The moment on Ce is the spin alone, without the orbital moment, which opposes the spin and is usually larger."], "caution": "Some of these results are doubtful; see the notes after them.", "structure": {"cell": {"a": 7.103, "b": 4.093, "c": 7.727, "beta": 108.73}, "sites": [["K", "1a", 0, 0, 0], ["K", "1e", 0.5, 0.5, 0], ["Tl", "1f", 0, 0.5, 0.5], ["Ce", "1g", 0.5, 0, 0.5], ["S", "2m", 0.2316, 0, 0.7057], ["S", "2n", 0.269, 0.5, 0.2864]], "relaxed_in": "r²SCAN+rVV10", "before_relaxation": {"source": "a calculated one from the Alexandria database", "space_group": "P2/m", "cell": {"a": 7.326, "b": 4.171, "c": 7.734, "beta": 108.63}, "sites": [["K", "1a", 0, 0, 0], ["K", "1e", 0.5, 0.5, 0], ["Tl", "1f", 0, 0.5, 0.5], ["Ce", "1g", 0.5, 0, 0.5], ["S", "2m", 0.2558, 0, 0.7047], ["S", "2n", 0.2846, 0.5, 0.2934]]}}, "values": {"formation_energy_eV_per_atom": -1.424, "energy_above_hull_meV_per_atom": 56, "cohesive_energy_eV_per_atom": 4.03, "band_gap_eV": 0.0, "states_at_fermi_level_per_eV_per_atom": 0.75, "unenhanced_sommerfeld_coefficient_mJ_per_K2_per_mol_of_atoms": 1.76, "density_g_per_cm3": 4.3, "volume_Å3_per_atom": 26.59, "magnetic_order": "ferromagnetic", "kind_of_order_is_decided_in_this_method": false, "net_moment_μB_per_formula_unit": 0.71, "formation_energy_with_spin_orbit_eV_per_atom": -1.414, "band_gap_with_spin_orbit_eV": 0.0, "states_at_fermi_level_with_spin_orbit_per_eV_per_atom": 0.75, "dimensions_of_bonding": 3, "is_polar": false, "nearest_neighbours_Å": {"Tl–S": 2.78, "Ce–S": 2.8, "K–S": 3.15}, "neighbours": {"K1": "6 S (4 at 3.17 and 2 at 3.21 Å) [KS₆ octahedron, angles 81 to 99°]", "K2": "6 S (2 at 3.15 and 4 at 3.20 Å) [KS₆ octahedron, angles 80 to 100°]", "Tl": "6 S (4 at 2.78 and 2 at 2.90 Å) [TlS₆ octahedron, angles 85 to 95°]", "Ce": "6 S (4 at 2.80 and 2 at 2.85 Å) [CeS₆ octahedron, angles 86 to 94°]", "S1": "2 Tl at 2.78 Å, 1 Ce at 2.85 Å and 3 K (2 at 3.20 and 1 at 3.21 Å)", "S2": "2 Ce at 2.80 Å, 1 Tl at 2.90 Å and 3 K (1 at 3.15 and 2 at 3.17 Å)"}, "lowest_mixture_of_other_formulas": [{"formula": "K2CeS3", "space_group": "C2/m", "share_of_atoms": 0.571, "formation_energy_eV_per_atom": -1.848, "structure_is_from": "Alexandria"}, {"formula": "KTlS2", "space_group": "I4/mcm", "share_of_atoms": 0.214, "formation_energy_eV_per_atom": -0.794, "structure_is_by_analogy": true}, {"formula": "Tl4CeS4", "space_group": "C2/m", "share_of_atoms": 0.161, "formation_energy_eV_per_atom": -1.008, "structure_is_from": "Alexandria"}, {"formula": "KCe2S6", "space_group": "Immm", "share_of_atoms": 0.054, "formation_energy_eV_per_atom": -1.72, "structure_is_by_analogy": true}], "energy_above_that_mixture_meV_per_atom": 56}, "notes_on_the_results": {"notes": ["Through its 6 S, Tl shares edges with 2 Tl and 4 Ce. Through its 6 S, Ce shares edges with 4 Tl and 2 Ce. That count leaves out K.", "The magnetic order is undecided, since the lowest states are too close to rank with confidence."], "on_the_method": {"known_error": "On compounds with a large volume per atom in our tests, it missed measured formation enthalpies by 0.06 eV per atom and volumes by 1.7% on average. Its competing phases and elements may have used any of our builds. Put on one zero, their energies agreed within 0.13 meV per atom in nine of ten, but about one magnetic run in fifty ended in another state."}}, "run_times": {"relaxation_and_ground_state": ["The learned potential PET-MAD, first guess at the structure, which DFT may not use (8 atoms): 8 s on 4 vCPUs (AMD EPYC).", "Our DFT code, r²SCAN+rVV10 single point (8 atoms, 48 k-points, spin-polarised): 64 s on 4 vCPUs (Intel Xeon).", "Our DFT code, r²SCAN+rVV10 single point, 19 runs (spin-polarised): from 17 s (8 atoms, 168 k-points, light settings) to 5.1 min (32 atoms, 112 k-points) on 16 vCPUs (Intel Xeon), summing to 23 min.", "Our DFT code, r²SCAN+rVV10 relaxation (8 atoms, 180 k-points, spin-polarised, 7 steps): 2.5 min on 16 vCPUs (Intel Xeon).", "Our DFT code, r²SCAN+rVV10 single point (8 atoms, 168 k-points, light settings): 12 s on 4 vCPUs (Intel Xeon).", "Our DFT code, r²SCAN+rVV10 single point with band energies (8 atoms, 448 k-points, bands at 321 k-points, spin-polarised): 69 s on 16 vCPUs (Intel Xeon).", "Our DFT code, r²SCAN+rVV10 single point with density of states (8 atoms, 96 k-points, 768-point k-mesh for the density of states, spin-polarised): 48 s on 16 vCPUs (Intel Xeon).", "Our DFT code, r²SCAN+rVV10+SOC single point with density of states (8 atoms, 96 k-points, 768-point k-mesh for the density of states): 63 s on 16 vCPUs (Intel Xeon).", "Together these used 7.6 vCPU-hours."]}}